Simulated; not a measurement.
{"formula": "La4Pd2Ga5", "space_group": "P2/m", "property": "electric field gradients and quadrupole couplings", "method": {"name": "r²SCAN", "program": "our DFT code", "known_error": "In our tests on 74 crystals, 83 quadrupole couplings of various elements lay typically 10% from the measured ones, and within 25% four times in five, though small ones can be far off."}, "notes": ["The gradients are for atoms at rest. Vzz is the tensor's principal value of largest size. A coupling is the size of eQVzz/h, for the isotope's tabulated quadrupole moment Q (Stone, IAEA, INDC(NDS)-0833, 2021). A site's number counts its element's sites in the structure's order.", "The gradient at Pd is what is left of large parts that cancel. In our repeats of gradients over 0.3 × 10²¹ V/m² that passed our other checks, our DFT code's and VASP's sizes differed by over a quarter at 3 of 36 sites of Pd and 12 of 55 of Pt."], "caution": "Some of these results are doubtful; see the notes after them.", "structure": {"cell": {"a": 7.211, "b": 3.951, "c": 9.332, "beta": 93.52}, "sites": [["La", "2m", 0.2407, 0, 0.5642], ["La", "2m", 0.3224, 0, 0.1235], ["Pd", "2n", 0.4299, 0.5, 0.356], ["Ga", "1b", 0, 0.5, 0], ["Ga", "2n", 0.0549, 0.5, 0.2959], ["Ga", "2n", 0.2932, 0.5, 0.8387]], "relaxed_in": "r²SCAN", "starting_structure": "a guess, made by putting other elements into a known structure and scaling its cell"}, "values": {"sites": {"La1": {"Vzz_1e21_V_per_m2": 7.37, "asymmetry": 0.39, "isotope": "139La", "quadrupole_coupling_size_MHz": 36.7, "highest_NQR_line_MHz": 7.74}, "La2": {"Vzz_1e21_V_per_m2": 9.4, "asymmetry": 0.36, "isotope": "139La", "quadrupole_coupling_size_MHz": 46.8, "highest_NQR_line_MHz": 9.91}, "Pd": {"Vzz_1e21_V_per_m2": 15.4, "asymmetry": 0.42, "isotope": "105Pd", "quadrupole_coupling_size_MHz": 245, "highest_NQR_line_MHz": 71.2}, "Ga1": {"Vzz_1e21_V_per_m2": -8.19, "asymmetry": 0.86, "Vzz_axis": "at 60° to its shortest bond (to Ga)", "isotope": "69Ga", "quadrupole_coupling_size_MHz": 33.8, "highest_NQR_line_MHz": 18.9}, "Ga2": {"Vzz_1e21_V_per_m2": -6.55, "asymmetry": 0.38, "Vzz_axis": "at 21° to its shortest bond (to Pd)", "isotope": "69Ga", "quadrupole_coupling_size_MHz": 27.1, "highest_NQR_line_MHz": 13.9}, "Ga3": {"Vzz_1e21_V_per_m2": -5.02, "asymmetry": 0.79, "Vzz_axis": "at 59° to its shortest bond (to Ga)", "isotope": "69Ga", "quadrupole_coupling_size_MHz": 20.8, "highest_NQR_line_MHz": 11.4}}}, "ground_state": {"method": "r²SCAN", "program": "our DFT code", "energy_above_hull_meV_per_atom": 177, "magnetic_order": "none"}, "notes_on_the_results": {"notes": ["By Löwdin's projections, Ga1's p orbital along the axis of Vzz holds 0.79 electrons, and the two across it 0.63 each on average; Ga2's p orbital along the axis of Vzz holds 0.80 electrons, and the two across it 0.67 each on average; Ga3's p orbital along the axis of Vzz holds 0.78 electrons, and the two across it 0.68 each on average. These counts move charge from anions to cations, so they compare only between sites with like neighbours, and to about 0.03 electron. In our tests an imbalance of under 0.2 electron followed the gradient poorly.", "At La1, La2 and Pd, a coarser mesh of k-points may change the gradient by up to a quarter, or by 0.04 × 10²¹ V/m² where it is small.", "Where the asymmetry is near 1, Vzz's sign and axis say little."]}, "run_times": {"this_property": ["Our DFT code, r²SCAN single point with electric field gradients, 2 runs (11 atoms): 15 s (336 k-points) and 23 s (720 k-points) on 16 vCPUs (AMD EPYC).", "Our DFT code, r²SCAN single point (11 atoms, 320 k-points): 19 s on 16 vCPUs (AMD EPYC).", "Together these used 15 vCPU-minutes."]}}